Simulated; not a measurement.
{"formula": "AgBiW2O8", "space_group": "I-4", "property": "surface energy and band edges", "of": {"face": "(1 0 1)", "terminations": ["O, with O at 1.18 Å, W at 1.54 Å and O at 2.28 Å beneath it as cut", "O, with O at 1.29 Å, W at 1.57 Å and O at 2.29 Å beneath it as cut"]}, "method": {"name": "r²SCAN on a slab", "program": "dft"}, "notes": ["The cut isn't flat, but goes round some atoms.", "The cut breaks 8.9 Ag–O (2.52 to 2.55 Å) and 8.9 Bi–O (2.45 to 2.48 Å) bonds per nm², for the two new faces together.", "The slab's two sides differ, so its energy and stress are their means, and any pair of numbers is in the order of the terminations.", "The slab is bare and stoichiometric. A learned potential (PET-OMat) chose its cut.", "The values leave out spin–orbit coupling.", "The remaining notes are on the crystal's structure and ground state.", "r²SCAN puts Cu's and Ag's filled d levels too high, so such a compound's gap is typically 0.8 to 1.5 eV too narrow, and can close.", "With spin–orbit coupling a gap in r²SCAN is usually too narrow, so it needn't be nearer the real one than the gap without."], "caution": "Some of these results are doubtful; see the notes after them.", "values": {"mean_surface_energy_J_per_m2": null, "ionisation_energy_eV": null, "electron_affinity_eV": null}, "structure": {"cell": {"a": 5.311, "c": 11.467}, "sites": [["Ag", "2a", 0, 0, 0], ["Bi", "2c", 0, 0.5, 0.25], ["W", "2b", 0, 0, 0.5], ["W", "2d", 0, 0.5, 0.75], ["O", "8g", 0.1457, 0.237, 0.4116], ["O", "8g", 0.1592, 0.7371, 0.8331]], "relaxed_in": "r²SCAN", "starting_structure": "a calculated one from the Open Quantum Materials Database", "slab": {"atoms": 60, "thickness_A": 24.1, "surface_cell": {"a": 5.31, "b": 6.85, "gamma": 112.8}}}, "ground_state": {"method": "r²SCAN", "program": "dft", "energy_above_hull_meV_per_atom": 11, "magnetic_order": "none"}, "notes_on_the_results": {"notes": ["As cut, the slab has an electric field inside, from a polar cut or from charge that passes between its sides, and it wasn't relaxed. Another termination of this face needn't have one. Such a field tilts a slab's levels, and makes its energy depend on its thickness. So its figures are unreliable, and none is given as a value.", "The remaining notes are on the crystal's structure and ground state.", "The crystal lies 11 meV per atom above another structure of this formula, one from the Materials Project in space group C2/m."], "on_the_method": {"known_error": "None applies, since it gives no value."}}, "run_times": {"this_property": ["The learned potential PET-OMat, first guess at the structure, which DFT may not use (12 atoms): 11 s on 4 vCPUs (AMD EPYC).", "The learned potential PET-OMat, screening and relaxations of candidate slabs, 5 runs (at most 128 atoms): from 65 s (1 face) to 11 min (12 faces) on 16 vCPUs, summing to 21 min.", "r²SCAN single point, 20 runs: from 15 s (48 atoms, 4 k-points, cell with vacuum) to 11 min (96 atoms, 48 k-points, cell with vacuum) on 16 vCPUs, summing to 51 min.", "r²SCAN single point, 5 runs (12 atoms): from 12 s (63 k-points) to 20 s (80 k-points) on 4 vCPUs (Intel Xeon), summing to 83 s.", "r²SCAN relaxation in a fixed cell, 2 runs (9 k-points, cell with vacuum): 45 s (48 atoms, 8 steps) and 2.0 min (72 atoms, 9 steps) on 16 vCPUs (Intel Xeon).", "r²SCAN single point with band energies (72 atoms, 9 k-points, bands at 20 k-points, cell with vacuum): 2.2 min on 16 vCPUs (Intel Xeon).", "r²SCAN single point with band energies, 2 runs (12 atoms, bands at 1 k-point): 10 s (75 k-points) and 10 s (4×4×4 k-mesh) on 4 vCPUs (Intel Xeon).", "HSE06 single point with band energies (12 atoms, 75 k-points, bands at 5 k-points): 32 s on 16 vCPUs (Intel Xeon).", "HSE06 single point (48 atoms, 4 k-points, cell with vacuum): 1.8 min on 16 vCPUs (Intel Xeon).", "Together these used 21 vCPU-hours.", "These runs were for 7 cuts of its faces together."]}}